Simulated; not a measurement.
{"formula": "Bi2Te3", "space_group": "R-3m", "property": "core-level shift in X-ray photoemission", "of": {"line": "Te 3d", "reference": "NiTe₂, in space group 164"}, "method": {"name": "r²SCAN without spin–orbit coupling, with a core electron taken out of one atom in a supercell of 80 atoms, and the valence electrons relaxed (ΔSCF). Our own script subtracts the reference crystal's result", "program": "VASP 6.6.1, with our DFT code and pydefect 0.10.1 for a charged supercell's images", "known_error": "In our tests on 31 lines of mostly covalent crystals with a gap and no oxygen or halogen, it missed the measured shifts by 0.3 eV on average, usually too high, and by about 0.9 in diamond, AlN and ZnS, while in ionic oxides most shifts were about 1 eV too high."}, "notes": ["The hole leaves the supercell charged. The screening part includes a correction of +0.06 eV for its periodic images, with the electrons' permittivity of 17.8 to 27.2 that our DFT code gives in r²SCAN.", "Counted from the valence band's top, as the known error's measurements of such crystals are too, a shift tells as much of that top as of the atom's charge. Counted from the Fermi level, as most spectra are, the line would lie higher by up to that top's real distance from the conduction band. The top is r²SCAN's, whose error differs between kinds of state, so a small shift between two crystals with unlike tops may be the functional's.", "If the valence band's top is mainly of the p states of Te, spin–orbit coupling would raise it, and the shift with it, by tenths of an eV.", "The sites of Te are numbered as the structure lists them, and a value without a site is the mean over its atoms.", "A positive shift is a higher binding energy than the reference's. The initial-state part is from the level's depth in the ground state, and the screening part is positive where the hole is screened less well than in the reference. Satellites, vibrations and surfaces are left out.", "The level's depth is from the crystal's own cell, and the screening part from two runs of the supercell with the same settings, with the hole and without. There the hole's atom is a species of its own, and the others may have softer PAW files.", "The reference was calculated at its measured structure.", "The remaining notes are on the crystal's structure and ground state.", "The ground state's two gaps alone don't show whether spin–orbit coupling has inverted the bands.", "Without spin–orbit coupling, the gap in r²SCAN+rVV10 of a compound of Pb, Bi or Po can be far wider than the real one, as it is in PbTe and Bi₂Te₃.", "With spin–orbit coupling a gap in r²SCAN+rVV10 is usually too narrow, unless the bands are inverted, so it needn't be nearer the real one than the gap without."], "caution": "The crystal's structure or ground state is in some doubt; see the notes after the results.", "structure": {"cell": {"a": 4.393, "c": 31.468}, "sites": [["Bi", "6c", 0, 0, 0.3982], ["Te", "3a", 0, 0, 0], ["Te", "6c", 0, 0, 0.2141]], "relaxed_in": "r²SCAN+rVV10", "starting_structure": "a measured one from the Crystallography Open Database"}, "values": {"binding_energy_from_the_valence_band_top_eV": 572.05, "binding_energy_shift_eV": -0.57, "initial_state_part_eV": -0.92, "screening_part_eV": 0.35, "binding_energy_from_the_valence_band_top_by_site_eV": {"Te1": 571.95, "Te2": 572.1}, "binding_energy_shift_by_site_eV": {"Te1": -0.67, "Te2": -0.52}, "initial_state_part_by_site_eV": {"Te1": -1.07, "Te2": -0.85}, "screening_part_by_site_eV": {"Te1": 0.4, "Te2": 0.32}, "counted_from": "the valence band's top", "reference_counted_from": "the Fermi level"}, "ground_state": {"method": "r²SCAN+rVV10", "program": "our DFT code", "energy_above_hull_meV_per_atom": 0, "magnetic_order": "none"}, "notes_on_the_results": {"notes": ["The remaining notes are on the crystal's structure and ground state.", "Learned potentials relaxed some other structures of this formula and put them higher, and DFT didn't calculate them, so one may still be lower."]}, "run_times": {"this_property": ["Our DFT code, r²SCAN DFPT permittivity and Born charges with their ground state (5 atoms, 242 k-points, 2,700-point k-mesh for the density and further k-points of its own for the field's response): 53 s on 16 vCPUs (AMD EPYC).", "pydefect, image-charge correction: 2 s on 4 vCPUs (AMD EPYC).", "Its runs, timed or not, include those on its reference."]}}